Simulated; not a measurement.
{"formula": "SnGeSe2", "space_group": "P2_1/m", "property": "band gap", "method": {"name": "HSE06, without phonons or spin–orbit coupling, but for the values that name the coupling", "program": "dft", "known_error": "In our tests on 27 semiconductors to which it gave under 1 eV, HSE06 missed the measured gap by 0.2 eV on average."}, "notes": ["HSE06's band edges were sought on its k-mesh, at points where the ground state's bands lie at or near their edges, and where its own levels pointed to a narrower gap. So a place that symmetry doesn't fix is usually taken from those bands, and is only rough.", "The change that spin–orbit coupling makes to the gap is from HSE06 made self-consistent with it.", "Coordinates of k are in the reciprocal axes of the conventional cell."], "caution": "Some of these results are doubtful; see the notes after them.", "values": {"band_gap_eV": 0.19, "gap_type": "indirect, but nearly direct", "valence_top_at": "near k = (0.08, 0, −0.01)", "conduction_bottom_at": "near k = (0, 0, 0.09)", "least_direct_gap_eV": 0.21, "least_direct_gap_at": "near k = (0.08, 0, −0.01)", "band_gap_with_spin_orbit_eV": 0.17, "least_direct_gap_with_spin_orbit_eV": 0.18}, "structure": {"cell": {"a": 7.085, "b": 4.08, "c": 7.252, "beta": 109.1}, "sites": [["Sn", "2e", 0.2338, 0.25, -0.0106], ["Ge", "2e", 0.7264, 0.25, 0.4942], ["Se", "2e", 0.0023, 0.25, 0.2528], ["Se", "2e", 0.4904, 0.25, 0.7199]], "relaxed_in": "r²SCAN+rVV10", "starting_structure": "a calculated one from the Alexandria database"}, "ground_state": {"method": "r²SCAN+rVV10", "program": "dft", "energy_above_hull_meV_per_atom": 68, "band_gap_eV": 0.0, "band_gap_with_spin_orbit_eV": 0.0, "magnetic_order": "none"}, "notes_on_the_results": {"notes": ["At their nearest, the two edges' k-points lie 0.10 Å⁻¹ apart.", "In so narrow a gap the coupling may have inverted the bands, which this calculation doesn't check.", "The remaining notes are on the crystal's structure and ground state.", "Started from a learned potential's guess instead, DFT relaxes the crystal into another form, with space group P2_1/m and 24.98 Å³ per atom, which is 21 meV per atom lower.", "Another structure of this formula, one from the Materials Project in space group Pmc2_1, lies 47 meV per atom below the crystal.", "The ground state's bands, in r²SCAN+rVV10, touch or overlap only slightly, and that functional can close a real gap."]}, "run_times": {"this_property": ["HSE06 single point with band energies, 8 runs (8 atoms): from 12 s (48 k-points, bands at 9 k-points) to 30 s (80 k-points, bands at 11 k-points) on 16 vCPUs (AMD EPYC), summing to 2.8 min.", "HSE06+SOC single point with band energies, 4 runs (8 atoms, 48 k-points): from 1.8 min (bands at 3 k-points) to 2.6 min (bands at 9 k-points) on 16 vCPUs (AMD EPYC), summing to 9.1 min.", "Together these used 3.2 vCPU-hours."]}}